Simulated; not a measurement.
{"fragment": "cyclo[C(CH3)CH2CH2CHCH]", "formula": "C6H9", "face": "HfSi(210)", "about": "Part of a network of reactions for the thermal atomic layer deposition of HfSi on itself. The slab was cut from the crystal at rev-vdW-DF2's lattice (a = 6.878, b = 3.778, c = 5.234 Å), and is 6.0 Å thick, with its lowest 42% of atoms held and Si outermost. In rev-vdW-DF2 it had the lowest surface energy of 39 endings of 9 low-index faces that aren't polar, each in its smallest cell, at chemical potentials midway between those of the film's equilibria with its two neighbouring solids. In rev-vdW-DF2's tests of this slab with Cl, CO and an adatom, a finer k-mesh than the energies' moved an energy of adsorption by up to 0.004 eV (0.2%), a wider cell (where the site was the same) by 0.009 eV (0.5%), and more held layers by 0.07 eV (4.1%), where the percentages are of those energies' mean size.", "method": "Plane-wave PAW DFT. rev-vdW-DF2 made the structures and vibrations, from starts that learned potentials proposed, and r²SCAN+rVV10, optB88-vdW and RPBE are single points on those structures. optB88-vdW is close kin to rev-vdW-DF2, so their agreement shows little, and RPBE has no dispersion, so it binds large fragments too weakly. A star marks what is adsorbed. Each fragment is alone in its cell on a clean face, where a film that grows is crowded and rough. Energies are electronic, with no zero-point energy unless they say so. The slab is Hf24Si24, with its lowest 20 atoms held, in a cell of 1.07 nm² by 22.5 Å, with a dipole correction. Its k-mesh is 2×2 shifted for structures and 3×3 for energies, which are extrapolated from a Gaussian smearing of 0.2 eV. Each energy had a search for lower electronic states. rev-vdW-DF2's also tested for a magnet, and the other methods have spin only where it found one. Free molecules and solids were relaxed in rev-vdW-DF2 too, in cells and meshes of their own, and each method has one cutoff for them and the slab. Atoms count as bonded within 1.22 times the sum of their covalent radii plus 0.1 Å, and hollows of different stacking aren't told apart. Wavenumbers are with the slab held still, so by the reduced mass the stretch of a bond to one of its atoms is too low, by up to about half where that atom is much the lighter.", "search": "The learned potential PET-MAD relaxed 112 starts, which were made by docking it at random sites. It then tried 96 changes to the lowest. Another learned potential relaxed 144 more starts. DFT relaxed 5 of the proposed structures.", "known_errors": ["Against 9 binding energies of H, O and small molecules on Ru, Rh and Ir, derived from measurements, the mean absolute error was 0.33 eV (29% of the mean size) in rev-vdW-DF2, 0.49 (43%) in r²SCAN+rVV10, 0.33 (29%) in optB88-vdW and 0.29 (25%) in RPBE. In rev-vdW-DF2, all of them were too strong. RPBE's error is mostly that of NH₃ and two alkanes, which it binds too weakly or not at all. In rev-vdW-DF2, 7 differences between them of over 0.2 eV (0.61 on average) were 25% off, and 100% had the right sign. So rev-vdW-DF2 missed our pass mark (0.2 eV and 25%, with differences under 50% off and 85% right in sign). Trends between faces are barely tested. No measured case had a halogen, a precursor or a large ligand, or was on Mo or a compound.", "A random 75 early fragments were searched again, about three times as hard and from another seed. In rev-vdW-DF2 that found a state over 0.1 eV lower (3% of a mean formation energy) in 6 of them, by at most 0.8 eV. The larger ones among them had had about 50 to 65 starts on PET-MAD, where later ones have 112."], "first_starts_that_became_something_else_on_PET-MAD": {"cyclo[C(CH3)CCHCH2CH2]* + H*": 4, "[CH3][C]12[CH][CH]1[CH2][CH2]2*": 1}, "formation_energy_eV": {"reaction": "6 CH4(g) → cyclo[C(CH3)CH2CH2CHCH]* + 7.5 H2(g)", "rev-vdW-DF2": 4.99, "r²SCAN+rVV10": 5.7, "optB88-vdW": 4.95, "RPBE": 6.88, "range": "1.93 eV, 34% of their mean size (0.75 eV without RPBE)", "signs": "agree"}, "in_rev-vdW-DF2": {"bonded": "C to 1 Hf; C to 1 Si", "bonds_to_the_slab_Å": {"C6–Hf(s)": [2.51], "C8–Si(s)": [2.05]}, "own_bonds_Å": {"C1–C5": 1.49, "C5–C6": 1.37, "C6–C8": 1.5, "C8–C10": 1.55, "C5–C13": 1.52, "C10–C13": 1.54}, "bader_charge_e": -0.58, "bader_charges_e": {"C1": 0.02, "C5": -0.06, "C6": -0.22, "C8": -0.47, "C10": 0.04, "C13": 0.02}, "work_function_eV": {"clean": 4.4, "with_it": 3.64}, "d_band_centre_of_the_bonded_atoms_when_clean_eV": 1.36, "largest_move_of_a_slab_atom_Å": 0.11, "wavenumbers_cm-1": "46 64 96 110 157 206 237 270 334 383 508 577 668 760 799 856 884 902 942 973 1003 1012 1038 1112 1127 1198 1211 1227 1263 1299 1353 1406 1412 1422 1425 1547 2823 2908 2915 2952 2957 2970 2977 3015 3027", "poses_and_their_eV_above_it_on_the_structures_mesh": [["C to 1 Hf; C to 1 Si", 0.0], ["C to 1 Hf; C to 2 Hf", 0.04], ["C to 1 Si; C to 1 Hf (×2)", 0.07], ["C to 1 Hf (×2)", 0.17]], "structure_Å": "C1 0.00 0.00 2.88; H2 -0.61 0.79 2.42; H3 1.05 0.16 2.60; H4 -0.10 0.12 3.98; C5 -0.48 -1.36 2.50; C6 0.26 -2.44 2.11; H7 1.36 -2.44 2.06; C8 -0.57 -3.67 1.96; H9 -0.04 -4.58 2.26; C10 -1.81 -3.33 2.82; H11 -2.74 -3.84 2.50; H12 -1.60 -3.63 3.86; C13 -1.91 -1.79 2.75; H14 -2.31 -1.34 3.67; H15 -2.59 -1.44 1.94; Hf(s) 0.42 -1.90 -0.33; Si(s) -1.25 -4.14 0.09"}, "run_times": ["a search for a fragment's poses with the learned potential PET-MAD (63 atoms): 557 s on 16 vCPUs (Intel Xeon).", "relaxations with a learned potential, and not DFT (63 atoms): 27 s on one shared H100.", "rev-vdW-DF2 relaxation of a slab, 6 runs (48 to 63 atoms): 69 to 556 s each on 16 vCPUs (AMD EPYC, Intel Xeon).", "rev-vdW-DF2 single point on a slab, with a search for lower electronic states, 4 runs (48 to 63 atoms): 25 to 248 s each on 16 vCPUs (AMD EPYC, Intel Xeon).", "r²SCAN+rVV10 single point on a slab, with a search for lower electronic states, 2 runs (48 to 63 atoms): 90 to 135 s each on 16 vCPUs (AMD EPYC).", "optB88-vdW single point on a slab, with a search for lower electronic states, 2 runs (48 to 63 atoms): 50 to 132 s each on 16 vCPUs (AMD EPYC, Intel Xeon).", "RPBE single point on a slab, with a search for lower electronic states, 2 runs (48 to 63 atoms): 24 to 58 s each on 16 vCPUs (AMD EPYC, Intel Xeon).", "rev-vdW-DF2 force constants of an adsorbate by finite differences in the DFT code, 3 runs (63 atoms): 312 to 785 s each on 16 vCPUs (AMD EPYC)."]}